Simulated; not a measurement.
{"formula": "Cs3K3CaBr8", "space_group": "R-3m", "property": "spin–orbit splittings at the band edges", "method": {"name": "r²SCAN with spin–orbit coupling", "program": "dft", "known_error": "In our tests on 11 semiconductors with no atom heavier than tellurium, r²SCAN's split-off energies were typically 5% under the measured ones (in Carrier and Wei, arXiv:cond-mat/0403409), while its gaps are usually too narrow, and its spin splittings have had only one test against measurement (Sakano et al., arXiv:1205.3005)."}, "notes": ["The bands, and so the gap, were made self-consistent with spin–orbit coupling, with no atom moved.", "The crystal has an inversion, which with time reversal keeps every level twofold, so no band's spins are split.", "The remaining notes are on the crystal's structure and ground state.", "The gap of a halide in r²SCAN+rVV10 is typically 25 to 35% too narrow, by our tests."], "caution": "Some of these results are doubtful; see the notes after them.", "structure": {"cell": {"a": 9.362, "c": 24.827}, "sites": [["Cs", "9d", 0.5, 0, 0.5], ["K", "9e", 0.5, 0, 0], ["Ca", "3a", 0, 0, 0], ["Br", "6c", 0, 0, 0.2599], ["Br", "18h", 0.1488, 0.8512, 0.0664]], "relaxed_in": "r²SCAN+rVV10", "starting_structure": "a calculated one from the Alexandria database"}, "values": {"r²SCAN_gap_without_the_coupling_eV": 5.08, "r²SCAN_gap_with_the_coupling_eV": 4.93, "valence_top_at": "Γ", "conduction_bottom_at": "Γ", "valence_spin_splitting_meV": 0, "valence_spin_splitting_coefficient_α_eV_Å": 0, "conduction_spin_splitting_meV": 0, "conduction_spin_splitting_coefficient_α_eV_Å": 0}, "ground_state": {"method": "r²SCAN+rVV10", "program": "dft", "energy_above_hull_meV_per_atom": 38, "magnetic_order": "none"}, "notes_on_the_results": {"notes": ["Without the coupling, the valence edge at Γ has three levels within 12 meV. With it, the second pair of levels there lies 1.3 meV lower than the first, and the third 196 meV lower. The closest fit to one threefold level has a split-off energy of 195 meV. That doesn't count as a value, since without the coupling another level lies only 186 meV beyond them, and may be among those pairs.", "Without the coupling, the conduction edge isn't a threefold level that lies clear of the other bands, so it gets no split-off energy."]}, "run_times": {"this_property": ["r²SCAN single point, 2 runs (15 atoms): 11 s (16 k-points) and 19 s (4×4×4 k-mesh) on 4 vCPUs (Intel Xeon).", "r²SCAN single point with band energies (15 atoms, 16 k-points, bands at 26 k-points): 9 s on 16 vCPUs (Intel Xeon).", "r²SCAN single point with band energies (15 atoms, 16 k-points, bands at 9 k-points): 17 s on 4 vCPUs (Intel Xeon).", "r²SCAN+SOC single point with band energies (15 atoms, 16 k-points, with a search for the band edges over many further k-points): 24 s on 16 vCPUs (Intel Xeon).", "Together these used 12 vCPU-minutes."]}}